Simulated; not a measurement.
{"series": "Ions by the loss of OMe from AlMeₙ(OMe), in the gas", "what_changes": "the number of Me ligands, n", "about": "These values are gathered from the members' own records, and the series may have further members that aren't given here. A pair of members is compared in the methods that have both. The methods disagree on it if two put it in opposite orders, each by more than any stated margin, and it's otherwise too close to tell if one is within that margin. Signs are counted likewise. A percentage is null where the mean size is within the margin. Agreement between methods doesn't show that they're right.", "quantities": [{"quantity": "the threshold at 0 K of dissociative attachment, with the electron on what is lost, in eV", "methods_and_checks": ["A threshold is the least energy that an electron has to bring for the parts at rest, with no barrier or resonance calculated, and a negative one means that the step gives out energy. Single points in PySCF, in a triple-zeta basis with diffuse functions (quadruple zeta for CCSD(T)), on ωB97X-D3(BJ) structures, with a shared spin–orbit shift and, unless the value is vertical, zero-point energy. A member may never have been made. Each ion has the lowest form that any start reached. Other isomers weren't searched for, and may lie lower. Thresholds of attachment aren't checked against measurements."], "members": [{"member": "e⁻ + Al(OMe) → Al + OCH3⁻", "ωB97M-V": 3.61, "PBE0-D3(BJ)": 3.41, "r²SCAN-D4": 3.42, "B2GP-PLYP-D3(BJ)": 3.55, "CCSD(T)": 3.55}, {"member": "e⁻ + AlMe(OMe) → AlMe + OCH3⁻", "ωB97M-V": 1.73, "PBE0-D3(BJ)": 1.94, "r²SCAN-D4": 2.09, "B2GP-PLYP-D3(BJ)": 1.93, "CCSD(T)": 1.84}, {"member": "e⁻ + AlMe2(OMe) → AlMe2 + OCH3⁻", "ωB97M-V": 3.58, "PBE0-D3(BJ)": 3.33, "r²SCAN-D4": 3.33, "B2GP-PLYP-D3(BJ)": 3.51, "CCSD(T)": 3.55}], "agreement": {"margin": 0.05, "all methods": {"on_each_member's_sign": {"agree": 3, "disagree": 0}, "on_each_pair's_order": {"agree": 2, "disagree": 0, "too_close_to_tell": 1}}, "PBE0-D3(BJ) against ωB97M-V": {"on_each_member's_sign": {"agree": 3, "disagree": 0}, "on_each_pair's_order": {"agree": 2, "disagree": 0, "too_close_to_tell": 1}, "mean_difference": -0.08, "mean_absolute_difference_as_percent_of_the_mean_size": 7.4, "mean_absolute_difference_in_changes_between_members_as_percent_of_their_mean_size": 24.5}, "r²SCAN-D4 against ωB97M-V": {"on_each_member's_sign": {"agree": 3, "disagree": 0}, "on_each_pair's_order": {"agree": 2, "disagree": 0, "too_close_to_tell": 1}, "mean_difference": -0.0267, "mean_absolute_difference_as_percent_of_the_mean_size": 9.0, "mean_absolute_difference_in_changes_between_members_as_percent_of_their_mean_size": 32.4}, "B2GP-PLYP-D3(BJ) against ωB97M-V": {"on_each_member's_sign": {"agree": 3, "disagree": 0}, "on_each_pair's_order": {"agree": 2, "disagree": 0, "too_close_to_tell": 1}, "mean_difference": 0.0233, "mean_absolute_difference_as_percent_of_the_mean_size": 3.7, "mean_absolute_difference_in_changes_between_members_as_percent_of_their_mean_size": 14.4}, "CCSD(T) against ωB97M-V": {"on_each_member's_sign": {"agree": 3, "disagree": 0}, "on_each_pair's_order": {"agree": 2, "disagree": 0, "too_close_to_tell": 1}, "mean_difference": 0.00667, "mean_absolute_difference_as_percent_of_the_mean_size": 2.2, "mean_absolute_difference_in_changes_between_members_as_percent_of_their_mean_size": 9.0}}}, {"quantity": "the threshold at 0 K of dissociative ionisation, in eV", "methods_and_checks": ["A threshold is the least energy that an electron has to bring for the parts at rest, with no barrier or resonance calculated, and a negative one means that the step gives out energy. Single points in PySCF, in a triple-zeta basis with diffuse functions (quadruple zeta for CCSD(T)), on ωB97X-D3(BJ) structures, with a shared spin–orbit shift and, unless the value is vertical, zero-point energy. A member may never have been made. Each ion has the lowest form that any start reached. Other isomers weren't searched for, and may lie lower. The check that follows covers only the members that are marked as within it. On 16 measured thresholds of dissociative ionisation (of halomethanes, three hydrides and three carbonyls), ωB97M-V is off by a mean of 0.25 eV (2.1%), which passes the limit of 3% that was set beforehand, as do its trends."], "members": [{"member": "e⁻ + Al(OMe) → Al⁺ + OCH3 + 2 e⁻", "ωB97M-V": 10.73, "PBE0-D3(BJ)": 10.87, "r²SCAN-D4": 10.96, "B2GP-PLYP-D3(BJ)": 10.93, "CCSD(T)": 11.06}, {"member": "e⁻ + AlMe(OMe) → AlMe⁺ + OCH3 + 2 e⁻", "ωB97M-V": 10.92, "PBE0-D3(BJ)": 10.96, "r²SCAN-D4": 11.04, "B2GP-PLYP-D3(BJ)": 11.11, "CCSD(T)": 11.23}, {"member": "e⁻ + AlMe2(OMe) → AlMe2⁺ + OCH3 + 2 e⁻", "ωB97M-V": 11.03, "PBE0-D3(BJ)": 10.9, "r²SCAN-D4": 10.98, "B2GP-PLYP-D3(BJ)": 11.11, "CCSD(T)": 11.26}], "agreement": {"margin": 0.05, "all methods": {"on_each_member's_sign": {"agree": 3, "disagree": 0}, "on_each_pair's_order": {"agree": 1, "disagree": 1, "too_close_to_tell": 1}}, "PBE0-D3(BJ) against ωB97M-V": {"on_each_member's_sign": {"agree": 3, "disagree": 0}, "on_each_pair's_order": {"agree": 1, "disagree": 1, "too_close_to_tell": 1}, "mean_difference": 0.0167, "mean_absolute_difference_as_percent_of_the_mean_size": 0.9, "mean_absolute_difference_in_changes_between_members_as_percent_of_their_mean_size": 90.0}, "r²SCAN-D4 against ωB97M-V": {"on_each_member's_sign": {"agree": 3, "disagree": 0}, "on_each_pair's_order": {"agree": 1, "disagree": 1, "too_close_to_tell": 1}, "mean_difference": 0.1, "mean_absolute_difference_as_percent_of_the_mean_size": 1.2, "mean_absolute_difference_in_changes_between_members_as_percent_of_their_mean_size": 93.3}, "B2GP-PLYP-D3(BJ) against ωB97M-V": {"on_each_member's_sign": {"agree": 3, "disagree": 0}, "on_each_pair's_order": {"agree": 2, "disagree": 0, "too_close_to_tell": 1}, "mean_difference": 0.157, "mean_absolute_difference_as_percent_of_the_mean_size": 1.4, "mean_absolute_difference_in_changes_between_members_as_percent_of_their_mean_size": 40.0}, "CCSD(T) against ωB97M-V": {"on_each_member's_sign": {"agree": 3, "disagree": 0}, "on_each_pair's_order": {"agree": 2, "disagree": 0, "too_close_to_tell": 1}, "mean_difference": 0.29, "mean_absolute_difference_as_percent_of_the_mean_size": 2.7, "mean_absolute_difference_in_changes_between_members_as_percent_of_their_mean_size": 33.3}}}, {"quantity": "the threshold at 0 K of dissociative attachment, with the electron on what remains, in eV", "methods_and_checks": ["A threshold is the least energy that an electron has to bring for the parts at rest, with no barrier or resonance calculated, and a negative one means that the step gives out energy. Single points in PySCF, in a triple-zeta basis with diffuse functions (quadruple zeta for CCSD(T)), on ωB97X-D3(BJ) structures, with a shared spin–orbit shift and, unless the value is vertical, zero-point energy. A member may never have been made. Each ion has the lowest form that any start reached. Other isomers weren't searched for, and may lie lower. Thresholds of attachment aren't checked against measurements."], "members": [{"member": "e⁻ + Al(OMe) → Al⁻ + OCH3", "ωB97M-V": 4.75, "PBE0-D3(BJ)": 4.28, "r²SCAN-D4": 4.22, "B2GP-PLYP-D3(BJ)": 4.75, "CCSD(T)": 4.66}, {"member": "e⁻ + AlMe2(OMe) → AlMe2⁻ + OCH3", "ωB97M-V": 4.11, "PBE0-D3(BJ)": 3.93, "r²SCAN-D4": 4.0, "B2GP-PLYP-D3(BJ)": 4.21, "CCSD(T)": 4.11}], "agreement": {"margin": 0.05, "all methods": {"on_each_member's_sign": {"agree": 2, "disagree": 0}, "on_each_pair's_order": {"agree": 1, "disagree": 0}}, "PBE0-D3(BJ) against ωB97M-V": {"on_each_member's_sign": {"agree": 2, "disagree": 0}, "on_each_pair's_order": {"agree": 1, "disagree": 0}, "mean_difference": -0.325, "mean_absolute_difference_as_percent_of_the_mean_size": 7.3, "mean_absolute_difference_in_changes_between_members_as_percent_of_their_mean_size": 45.3}, "r²SCAN-D4 against ωB97M-V": {"on_each_member's_sign": {"agree": 2, "disagree": 0}, "on_each_pair's_order": {"agree": 1, "disagree": 0}, "mean_difference": -0.32, "mean_absolute_difference_as_percent_of_the_mean_size": 7.2, "mean_absolute_difference_in_changes_between_members_as_percent_of_their_mean_size": 65.6}, "B2GP-PLYP-D3(BJ) against ωB97M-V": {"on_each_member's_sign": {"agree": 2, "disagree": 0}, "on_each_pair's_order": {"agree": 1, "disagree": 0}, "mean_difference": 0.05, "mean_absolute_difference_as_percent_of_the_mean_size": 1.1, "mean_absolute_difference_in_changes_between_members_as_percent_of_their_mean_size": 15.6}, "CCSD(T) against ωB97M-V": {"on_each_member's_sign": {"agree": 2, "disagree": 0}, "on_each_pair's_order": {"agree": 1, "disagree": 0}, "mean_difference": -0.045, "mean_absolute_difference_as_percent_of_the_mean_size": 1.0, "mean_absolute_difference_in_changes_between_members_as_percent_of_their_mean_size": 14.1}}}]}